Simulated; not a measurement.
{"formula": "K3PrNd2S6", "space_group": "C2/m", "property": "band gap", "method": {"name": "HSE06, without phonons or spin–orbit coupling", "program": "our DFT code", "known_error": "In our tests on six semiconductors with 4f electrons in the core, HSE06's gap was narrower than the measured one, mostly an edge of absorption, by 0.35 eV on average and by up to 0.6."}, "notes": ["HSE06's band edges were sought on its k-mesh, at points where the ground state's bands lie at or near their edges, and where its own levels pointed to a narrower gap. So a place that symmetry doesn't fix is usually taken from those bands, and is only rough.", "Real 4f levels can lie within the gap, and absorb light below it.", "Coordinates of k are in the reciprocal axes of the conventional cell.", "The remaining notes are on the crystal's structure and ground state.", "Pr and Nd are calculated as trivalent, with their 4f electrons held in the core, so those moments and levels are left out. Their PAW files are pslibrary's, regenerated with an added f projector that was set by agreement with VASP."], "values": {"band_gap_eV": 3.12, "gap_type": "indirect", "valence_top_at": "Γ", "conduction_bottom_at": "zone-boundary point k = (0, 1, 0)", "least_direct_gap_eV": 3.44, "least_direct_gap_at": "near k = (0, 0.89, 0)"}, "structure": {"cell": {"a": 7.244, "b": 12.547, "c": 7.678, "beta": 108.33}, "sites": [["K", "2a", 0, 0, 0], ["K", "4g", 0, 0.3335, 0], ["Pr", "2d", 0, 0.5, 0.5], ["Nd", "4h", 0, 0.1667, 0.5], ["S", "4i", 0.2352, 0, 0.7115], ["S", "8j", 0.2382, 0.3323, 0.7116]], "relaxed_in": "r²SCAN+rVV10", "starting_structure": "a calculated one from the Alexandria database"}, "ground_state": {"method": "r²SCAN+rVV10", "program": "our DFT code", "energy_above_hull_meV_per_atom": 0, "band_gap_eV": 2.53, "magnetic_order_without_4f_moments": "none"}, "run_times": {"this_property": ["Our DFT code, HSE06 single point with band energies (12 atoms, 30 k-points, bands at 5 k-points): 2.8 min on 16 vCPUs (Intel Xeon)."]}}